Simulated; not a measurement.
{"series": "Guests put into the same voids of amorphous Ta₅₀N₃₂O₁₈, in which only the guest changes", "guest": "Ta", "host": "amorphous Ta₅₀N₃₂O₁₈", "what": "One extra Ta atom, put in turn into each cell's roomiest void and the roomiest that lies 4.5 Å or more from that, and the lowest way that was found out of the place in which it comes to rest. That can be the site of a host atom, which it has pushed away. These are single hops, often uphill or with neighbours moving too, and not a path across the film.", "method": "Plane-wave PAW DFT in our DFT code, in neutral cells at the host's own lattice, with a Gaussian smearing of 0.1 eV and no vibrational terms. r²SCAN relaxed the atoms to about 0.025 eV/Å, and ran climbing-image elastic bands to 0.06, at the one k-point (¼, ¼, ¼) and without the program's default test that a top has only one unstable direction. Its energies are single points with a search for lower electronic states, on a shifted 2×2×2 mesh, with a smooth cutoff centred on 540 eV, and are extrapolated to no smearing. PBEsol and RPBE have the same structures, scaled to the host's volume in that functional, with no relaxation or search of their own, so a very low barrier can come out negative. They start from r²SCAN's state, or for a foreign guest from V to Ni afresh, with a moment on it.", "search": "The learned potential PET-MAD-S 1.6 let the guest fall, up to six times, to any lower state that it found within 2 Å or behind a barrier under 0.3 eV. It then pulled it in up to 16 directions until it rested in a well 2 Å or more away, and relaxed up to six of those paths. r²SCAN ran up to four of the lowest. From r²SCAN's start, another learned potential then made bands to up to 32 points around the guest, and r²SCAN ran up to three of the lowest. Where r²SCAN met a lower start, both searches proposed again from there, for up to six rounds in all. r²SCAN's lowest band from the last start that moves the guest 1.8 Å or more is given, with any that ends in a well preferred.", "definitions": "The solution energy is the cell's with the guest, less the host's and that of an atom of the guest's element. Where the host relaxed to a lower state once the guest was taken out, that state is the reference (host_settled_by_eV). The barrier is the path's top over its start, and the top over the element is the sum of those two. Any settling of the glass along the path counts in its top and end. Where the guest's resting place includes the chief moves of a still lower state, which the same cell reached once a guest was taken out in another run, that one is the reference (host_settled_in_another_run_by_eV). An element's reference is its crystal, relaxed in each functional: body-centred cubic Ta. A rate is (kT/h) exp(−barrier/kT), with that prefactor assumed, for a guest that is already at the start. It ignores the hop back, and so is no rate of diffusion. Neighbours lie within 0.45 Å of the sum of the two covalent radii. Charges and volumes are Bader's, and are null where the program warned of unstable basins at or beside the guest, and for Be, whose charges proved erratic. Moments are Hirshfeld's, and in a host that is otherwise no magnet a small one on the cell alone may be an artefact. atoms_near lists those within 3.6 Å of the guest, by their x, y and z from it in Å. band is at the one k-point, and gives each image's distance of the guest from its start in Å, and its energy in eV. Of the other bands, an unfinished one was usually stopped as too high, so its top is no saddle, and one to no well ends under 0.05 eV below its top. band's_warnings are the program's own codes. estimated_change_at_a_relaxed_volume_eV comes from the pressures and the bulk modulus, and isn't included in any value.", "lab_check": "This missed its check. It rests on three loose measurements of Cu's activation energy, with a mark of 25% on average. The last probably includes the energy of solution, and our mean top over the element is 58% under it. We found no value that we could use for amorphous Ta–N, Ta–Si–N, Ti–Si–N, W–N or a carbide. In 32 scored cases in metallic glasses the same barrier was on average 53% off, and too low in all. So these single hops' barriers and rates shouldn't be taken for those of long-range diffusion. No solution energy was checked.", "known_errors": "Sites differ, so in nitrides and carbides a case's mean solution energy has a standard error of about 0.24 eV (34% of its typical size), and its mean barrier one of 0.23 eV (18%). In other hosts those are 0.16 eV (26%) and 0.18 eV (16%). A missed path leaves a barrier too high, and a missed site leaves a solution energy too high and usually its barrier too low. A settling of the glass that no run exposed counts as binding, and leaves a solution energy too low. The later rounds of the search lowered the first round's top by over 0.1 eV in 161 of 791 voids. In 5% of hops the motion across the top is chiefly the host's, so the barrier of the guest's own step may differ. In 15 cases, a search twice as hard from another seed moved 90 solution energies by a mean of 0.24 eV (31% of their mean size): 22 down and 14 up by over 0.1 eV, and at worst by 2.0. It moved 88 barriers by a mean of 0.29 eV (22% of their mean size): 22 down and 24 up by over 0.1 eV, and at worst by 2.5. It moved those 15 cases' mean barriers by a mean of 0.16 eV (12% of their mean size). Going from the one k-point to the mesh moved 1309 barriers of voids and vacancies by a mean of 0.05 eV (5% of their mean size), and a 3×3×3 mesh then moved 16 voids' barriers by a mean of 0.02 eV (1% of their mean size). VASP's r²SCAN, on the same structures, differed from 23 barriers by a mean of 0.005 eV (0.5% of their mean size). The test of a top's order left 13 voids' barriers unchanged, 12 of them in metallic glasses. Three more, in trial cells of nitrides, gave no comparison, as the repeat found a lower start. No larger cell was tried.", "the_host": {"cells": "3 periodic cells with no surface, chosen from four or five for a low energy and no strong Bragg peak, though so small a cell can be partly ordered or demixed. Learned potentials quenched them from the melt (NEP89, under 1 GPa, at about 100 and 600 K/ps; PET-MAD-S 1.6 at about 300 K/ps), with springs to keep hot anions from pairing. The learned PET-MAD-S 1.6 annealed each briefly and kept whichever of 410 or more local disturbances, swaps of unlike atoms among them, lowered it, and r²SCAN relaxed it to about zero stress. Such a glass can still settle further, and a deposited film can be more porous, less pure or crystalline.", "atoms_in_a_cell": {"N": 36, "O": 20, "Ta": 56}, "in_r²SCAN_without_spin": {"density_g_cm3": 13.16, "one_cell's_rough_bulk_modulus_GPa": 230, "states_at_the_Fermi_level_per_eV_and_atom": 0.28, "mean_Bader_charges_e": {"N": -1.71, "O": -1.29, "Ta": 1.56}}}, "over_the_voids": {"solution_energy_eV": {"count": 6, "mean": {"RPBE": 0.37}, "r²SCAN's_range": [-1.44, 0.84], "methods'_agreement_beyond_0.05_eV": {"on_each_member's_sign": {"agree": 5, "disagree": 1}, "on_each_pair's_order": {"agree": 14, "disagree": 1}}}, "barrier_eV": {"count": 6, "mean": {"r²SCAN": 1.32, "PBEsol": 1.23, "RPBE": 1.22}, "r²SCAN's_range": [2.47], "r²SCAN's_standard_error": 0.31, "methods'_agreement_beyond_0.05_eV": {"on_each_member's_sign": {"agree": 6, "disagree": 0}, "on_each_pair's_order": {"agree": 14, "disagree": 0, "too_close_to_tell": 1}}}, "top_over_the_element_eV": {"count": 6, "mean": {"r²SCAN": 1.25, "PBEsol": 0.89, "RPBE": 1.59}, "r²SCAN's_range": [1.73], "r²SCAN's_standard_error": 0.12, "methods'_agreement_beyond_0.05_eV": {"on_each_member's_sign": {"agree": 6, "disagree": 0}, "on_each_pair's_order": {"agree": 10, "disagree": 4, "too_close_to_tell": 1}}}}, "voids": [{"cell": 1, "solution_energy_eV": {"r²SCAN": 0.84, "PBEsol": 0.62, "RPBE": 0.99}, "barrier_eV": {"r²SCAN": 0.89, "PBEsol": 0.67, "RPBE": 0.93}, "top_over_the_element_eV": {"r²SCAN": 1.73, "PBEsol": 1.29, "RPBE": 1.91}, "end_over_start_eV": {"r²SCAN": -0.26, "PBEsol": -0.43, "RPBE": 0.06}, "log10_of_the_hop's_rate_per_s": {"100 °C": {"r²SCAN": 0.9, "PBEsol": 3.9, "RPBE": 0.4, "spread": 3.5}, "400 °C": {"r²SCAN": 6.5, "PBEsol": 8.2, "RPBE": 6.2, "spread": 2.0}}, "in_r²SCAN": {"start's_distance_from_the_void_Å": 1.3, "at_the_start": {"neighbours": {"N": {"count": 2, "shortest_Å": 1.98, "mean_Å": 2.15}, "O": {"count": 2, "shortest_Å": 2.08, "mean_Å": 2.21}, "Ta": {"count": 10, "shortest_Å": 2.65, "mean_Å": 3.21}}, "charge_e": 1.18, "volume_Å³": 15.9, "moment_μB": 0.0, "atoms_near": "N -1.31 -1.48 0.00; O -0.37 -0.21 2.04; N -0.01 -0.70 -2.21; O 1.07 1.79 1.06; Ta 0.46 2.44 -0.91; Ta 1.90 0.20 -2.00; Ta 0.20 -2.51 -1.25; Ta -0.49 -2.36 1.74; Ta -0.91 0.97 -2.88; O 2.55 1.83 -0.99; N -2.66 1.80 0.80; Ta -3.11 0.76 -1.02; Ta -2.29 0.47 2.50; O 1.82 -2.12 2.11"}, "host_atoms_displaced_over_1_Å_at_the_start": {"N": 1, "Ta": 1}, "rise_in_the_cell's_pressure_on_insertion_GPa": 3.07, "estimated_change_at_a_relaxed_volume_eV": {"solution_energy": -0.18, "barrier": 0.06}, "at_the_top": {"neighbours": {"N": {"count": 5, "shortest_Å": 2.0, "mean_Å": 2.29}, "Ta": {"count": 10, "shortest_Å": 2.81, "mean_Å": 3.28}}, "charge_e": 1.41, "volume_Å³": 15.6, "moment_μB": 0.0}, "moving_most_across_the_top": "N, 2.2 Å from the guest", "at_the_end": {"neighbours": {"N": {"count": 5, "shortest_Å": 2.08, "mean_Å": 2.19}, "Ta": {"count": 9, "shortest_Å": 2.74, "mean_Å": 3.15}}, "charge_e": 1.69, "volume_Å³": 13.1, "moment_μB": 0.0}, "jump_Å": 2.24, "neighbours_left_behind": 7, "other_atoms_that_moved_over_1_Å": ["Ta 1.8", "N 1.3"], "band": [[0.0, 0.0], [0.8, 0.51], [1.5, 0.51], [2.0, 0.82], [2.1, -0.03], [2.1, -0.27], [2.2, -0.4]], "band's_warnings": ["neb_electronic_states"], "other_bands'_tops_eV": ["1.54", "3.28"], "moved_with_spin": false, "rise_in_the_cell's_pressure_from_start_to_top_GPa": -0.54}}, {"cell": 1, "barrier_eV": {"PBEsol": 0.57, "RPBE": 0.58}, "end_over_start_eV": {"PBEsol": 0.31, "RPBE": 0.58}, "log10_of_the_hop's_rate_per_s": {"100 °C": {"r²SCAN": 2.6, "PBEsol": 5.2, "RPBE": 5.1, "spread": 2.6}, "400 °C": {"r²SCAN": 7.4, "PBEsol": 8.9, "RPBE": 8.8, "spread": 1.5}}, "in_r²SCAN": {"start's_distance_from_the_void_Å": 1.4, "at_the_start": {"neighbours": {"N": {"count": 1, "shortest_Å": 2.41, "mean_Å": 2.41}, "O": {"count": 4, "shortest_Å": 1.95, "mean_Å": 2.01}, "Ta": {"count": 10, "shortest_Å": 2.67, "mean_Å": 3.33}}, "charge_e": 1.95, "volume_Å³": 13.1, "moment_μB": 0.0}, "host_atoms_displaced_over_1_Å_at_the_start": {}, "rise_in_the_cell's_pressure_on_insertion_GPa": 1.0, "estimated_change_at_a_relaxed_volume_eV": {"solution_energy": -0.02, "barrier": -0.02}, "at_the_top": {"neighbours": {"N": {"count": 1, "shortest_Å": 2.14, "mean_Å": 2.14}, "O": {"count": 4, "shortest_Å": 1.92, "mean_Å": 2.11}, "Ta": {"count": 6, "shortest_Å": 2.69, "mean_Å": 3.19}}, "charge_e": 2.26, "volume_Å³": 12.2, "moment_μB": 0.0}, "moving_most_across_the_top": "the guest", "at_the_end": {"neighbours": {"N": {"count": 1, "shortest_Å": 2.07, "mean_Å": 2.07}, "O": {"count": 5, "shortest_Å": 1.92, "mean_Å": 2.16}, "Ta": {"count": 6, "shortest_Å": 2.66, "mean_Å": 3.2}}, "charge_e": 2.35, "volume_Å³": 11.5, "moment_μB": 0.0}, "jump_Å": 2.56, "neighbours_left_behind": 10, "other_atoms_that_moved_over_1_Å": [], "band": [[0.0, 0.0], [0.0, 0.03], [0.2, 0.24], [0.7, 0.62], [1.2, 0.77], [1.6, 0.55], [1.8, 0.59], [2.2, 0.69], [2.5, 0.62], [2.5, 0.62], [2.6, 0.61]], "band's_warnings": ["neb_end_point"], "other_bands'_tops_eV": ["0.91", "1.75 (unfinished)", "2.22 (unfinished)"], "moved_with_spin": false, "rise_in_the_cell's_pressure_from_start_to_top_GPa": 0.44}}, {"cell": 2, "solution_energy_eV": {"r²SCAN": -1.44, "PBEsol": -1.67, "RPBE": -0.78}, "barrier_eV": {"r²SCAN": 2.47, "PBEsol": 2.43, "RPBE": 2.49}, "top_over_the_element_eV": {"r²SCAN": 1.03, "RPBE": 1.7}, "end_over_start_eV": {"r²SCAN": 2.28, "PBEsol": 2.33, "RPBE": 2.31}, "log10_of_the_hop's_rate_per_s": {"100 °C": {"r²SCAN": -20.5, "PBEsol": -19.9, "RPBE": -20.7, "spread": 0.8}, "400 °C": {"r²SCAN": -5.4, "PBEsol": -5.0, "RPBE": -5.5, "spread": 0.5}}, "host_settled_in_another_run_by_eV": {"r²SCAN": 0.43}, "in_r²SCAN": {"start's_distance_from_the_void_Å": 1.1, "at_the_start": {"neighbours": {"N": {"count": 2, "shortest_Å": 2.06, "mean_Å": 2.09}, "O": {"count": 4, "shortest_Å": 1.96, "mean_Å": 2.15}, "Ta": {"count": 9, "shortest_Å": 2.85, "mean_Å": 3.28}}, "charge_e": 2.33, "volume_Å³": 11.0, "moment_μB": 0.0}, "host_atoms_displaced_over_1_Å_at_the_start": {"N": 1, "O": 4, "Ta": 1}, "rise_in_the_cell's_pressure_on_insertion_GPa": -0.39, "estimated_change_at_a_relaxed_volume_eV": {"solution_energy": 0.0, "barrier": -0.01}, "at_the_top": {"neighbours": {"N": {"count": 1, "shortest_Å": 2.72, "mean_Å": 2.72}, "O": {"count": 5, "shortest_Å": 1.86, "mean_Å": 2.06}, "Ta": {"count": 9, "shortest_Å": 2.83, "mean_Å": 3.43}}, "charge_e": 2.41, "volume_Å³": 11.7, "moment_μB": 0.0}, "moving_most_across_the_top": "the guest", "at_the_end": {"neighbours": {"N": {"count": 1, "shortest_Å": 2.36, "mean_Å": 2.36}, "O": {"count": 5, "shortest_Å": 1.86, "mean_Å": 2.15}, "Ta": {"count": 8, "shortest_Å": 2.73, "mean_Å": 3.37}}, "charge_e": 2.28, "volume_Å³": 11.5, "moment_μB": 0.0}, "jump_Å": 2.05, "neighbours_left_behind": 7, "other_atoms_that_moved_over_1_Å": [], "band": [[0.0, 0.0], [0.2, 0.36], [0.7, 1.29], [1.2, 2.06], [1.4, 2.08], [1.8, 2.43], [2.0, 2.22]], "other_bands'_tops_eV": ["2.43", "2.43", "3.35 (unfinished)", "3.51 (unfinished)", "3.72 (unfinished)"], "moved_with_spin": false, "rise_in_the_cell's_pressure_from_start_to_top_GPa": -0.43}}, {"cell": 2, "solution_energy_eV": {"r²SCAN": -0.54, "PBEsol": -1.13, "RPBE": -0.27}, "barrier_eV": {"r²SCAN": 2.02, "PBEsol": 2.0, "RPBE": 1.71}, "top_over_the_element_eV": {"r²SCAN": 1.49, "PBEsol": 0.87, "RPBE": 1.44}, "end_over_start_eV": {"r²SCAN": 1.45, "PBEsol": 1.54, "RPBE": 1.22}, "log10_of_the_hop's_rate_per_s": {"100 °C": {"r²SCAN": -14.4, "PBEsol": -14.1, "RPBE": -10.2, "spread": 4.2}, "400 °C": {"r²SCAN": -2.0, "PBEsol": -1.8, "RPBE": 0.3, "spread": 2.3}}, "in_r²SCAN": {"start's_distance_from_the_void_Å": 4.1, "at_the_start": {"neighbours": {"N": {"count": 2, "shortest_Å": 2.01, "mean_Å": 2.06}, "O": {"count": 2, "shortest_Å": 2.01, "mean_Å": 2.13}, "Ta": {"count": 9, "shortest_Å": 2.67, "mean_Å": 3.23}}, "charge_e": 1.6, "volume_Å³": 14.5, "moment_μB": 0.0, "atoms_near": "O -1.40 -1.44 0.14; N -1.41 1.05 -0.98; N 1.38 0.77 -1.38; O 1.33 -1.80 -0.05; Ta -0.20 1.33 2.31; Ta 1.68 2.53 -0.09; Ta 2.99 -0.38 -0.47; Ta -0.19 1.59 -2.61; Ta -0.43 -3.14 -0.52; Ta -1.44 2.93 -0.12; O -0.93 -0.31 -3.15; Ta 1.82 -2.09 2.06; Ta 2.60 0.73 2.16; O -1.77 0.30 3.03"}, "host_atoms_displaced_over_1_Å_at_the_start": {"N": 1, "O": 3, "Ta": 1}, "rise_in_the_cell's_pressure_on_insertion_GPa": 0.51, "estimated_change_at_a_relaxed_volume_eV": {"solution_energy": -0.01, "barrier": -0.04}, "at_the_top": {"neighbours": {"N": {"count": 2, "shortest_Å": 1.93, "mean_Å": 2.26}, "O": {"count": 4, "shortest_Å": 1.92, "mean_Å": 2.11}, "Ta": {"count": 5, "shortest_Å": 2.94, "mean_Å": 3.14}}, "charge_e": 2.56, "volume_Å³": 11.7, "moment_μB": 0.0, "atoms_near": "O -0.19 0.37 -1.88; O -0.86 -1.14 1.29; N -0.46 1.82 0.47; O 1.04 -1.54 -0.77; O -2.57 0.02 -0.07; N 2.17 1.41 0.01; Ta 0.80 -2.50 1.33; Ta 0.79 2.59 -1.15; O 2.52 -1.24 1.36; Ta 1.20 -0.85 -2.80; Ta -2.55 2.02 -0.05; Ta -2.74 -0.53 1.92; O 1.86 1.70 -2.56"}, "moving_most_across_the_top": "the guest", "at_the_end": {"neighbours": {"N": {"count": 1, "shortest_Å": 1.92, "mean_Å": 1.92}, "O": {"count": 4, "shortest_Å": 1.93, "mean_Å": 1.96}, "Ta": {"count": 6, "shortest_Å": 2.89, "mean_Å": 3.22}}, "charge_e": 2.71, "volume_Å³": 11.0, "moment_μB": 0.0}, "jump_Å": 2.55, "neighbours_left_behind": 8, "other_atoms_that_moved_over_1_Å": [], "band": [[0.0, 0.0], [0.1, 0.54], [0.9, 1.77], [1.3, 1.33], [1.3, 1.25], [1.4, 1.28], [1.8, 2.15], [2.2, 1.57], [2.4, 1.37], [2.3, 1.54], [2.5, 1.53]], "band's_warnings": ["neb_end_point"], "other_bands'_tops_eV": ["2.15", "2.47", "2.30 (unfinished)", "2.35 (unfinished)", "2.37 (unfinished)"], "moved_with_spin": false, "rise_in_the_cell's_pressure_from_start_to_top_GPa": 0.94}}, {"cell": 3, "solution_energy_eV": {"r²SCAN": -0.22, "PBEsol": -0.48, "RPBE": 0.27}, "end_over_start_eV": {"PBEsol": 0.92, "RPBE": 1.0}, "log10_of_the_hop's_rate_per_s": {"100 °C": {"r²SCAN": -2.8, "PBEsol": -2.2, "RPBE": -2.0, "spread": 0.8}, "400 °C": {"r²SCAN": 4.5, "PBEsol": 4.8, "RPBE": 4.9, "spread": 0.4}}, "in_r²SCAN": {"start's_distance_from_the_void_Å": 2.7, "at_the_start": {"neighbours": {"N": {"count": 3, "shortest_Å": 2.02, "mean_Å": 2.07}, "O": {"count": 2, "shortest_Å": 2.01, "mean_Å": 2.36}, "Ta": {"count": 8, "shortest_Å": 2.77, "mean_Å": 3.17}}, "charge_e": 1.96, "volume_Å³": 13.5, "moment_μB": 0.0}, "host_atoms_displaced_over_1_Å_at_the_start": {"N": 1}, "rise_in_the_cell's_pressure_on_insertion_GPa": -0.09, "estimated_change_at_a_relaxed_volume_eV": {"solution_energy": 0.0, "barrier": 0.0}, "at_the_top": {"neighbours": {"N": {"count": 3, "shortest_Å": 2.03, "mean_Å": 2.21}, "O": {"count": 3, "shortest_Å": 2.04, "mean_Å": 2.1}, "Ta": {"count": 7, "shortest_Å": 2.6, "mean_Å": 3.1}}, "charge_e": 2.09, "volume_Å³": 11.2, "moment_μB": 0.0, "atoms_near": "N -1.73 0.54 -0.91; O 0.03 -1.87 -0.82; O 1.95 -0.17 0.65; O 1.05 0.26 -1.91; N -1.07 -0.60 1.86; N 0.73 2.26 -0.01; Ta 0.59 0.59 2.46; Ta -2.60 0.71 1.03; Ta -0.71 0.64 -2.79; Ta -1.15 2.75 -0.46; Ta 2.68 1.84 0.10; Ta 1.67 -1.84 -2.16"}, "moving_most_across_the_top": "Ta, 2.6 Å from the guest", "at_the_end": {"neighbours": {"N": {"count": 3, "shortest_Å": 2.08, "mean_Å": 2.2}, "O": {"count": 3, "shortest_Å": 2.07, "mean_Å": 2.14}, "Ta": {"count": 6, "shortest_Å": 2.65, "mean_Å": 2.97}}, "charge_e": 1.99, "volume_Å³": 11.5, "moment_μB": 0.0}, "jump_Å": 2.28, "neighbours_left_behind": 7, "other_atoms_that_moved_over_1_Å": ["Ta 1.0"], "band": [[0.0, 0.0], [0.5, 0.46], [1.2, 0.95], [1.6, 0.95], [1.7, 0.84], [1.7, 0.9], [1.9, 0.98], [1.9, 0.92], [2.1, 1.25], [2.3, 1.11]], "other_bands'_tops_eV": ["1.36", "1.25 (unfinished)", "1.69 (unfinished)"], "proposed_paths_that_gave_no_band": 1, "moved_with_spin": false, "rise_in_the_cell's_pressure_from_start_to_top_GPa": 0.25}}, {"cell": 3, "barrier_eV": {"PBEsol": 0.6, "RPBE": 0.52}, "end_over_start_eV": {"PBEsol": 0.16, "RPBE": 0.01}, "log10_of_the_hop's_rate_per_s": {"100 °C": {"r²SCAN": 4.2, "PBEsol": 4.9, "RPBE": 5.9, "spread": 1.7}, "400 °C": {"r²SCAN": 8.3, "PBEsol": 8.7, "RPBE": 9.3, "spread": 1.0}}, "in_r²SCAN": {"start's_distance_from_the_void_Å": 3.0, "at_the_start": {"neighbours": {"N": {"count": 3, "shortest_Å": 1.88, "mean_Å": 2.08}, "O": {"count": 2, "shortest_Å": 2.12, "mean_Å": 2.13}, "Ta": {"count": 8, "shortest_Å": 2.84, "mean_Å": 3.36}}, "charge_e": 2.24, "volume_Å³": 12.9, "moment_μB": 0.0}, "host_atoms_displaced_over_1_Å_at_the_start": {"Ta": 1}, "rise_in_the_cell's_pressure_on_insertion_GPa": 0.16, "estimated_change_at_a_relaxed_volume_eV": {"solution_energy": 0.0, "barrier": 0.0}, "at_the_top": {"neighbours": {"N": {"count": 2, "shortest_Å": 1.91, "mean_Å": 1.94}, "O": {"count": 1, "shortest_Å": 1.99, "mean_Å": 1.99}, "Ta": {"count": 8, "shortest_Å": 2.74, "mean_Å": 3.36}}, "charge_e": 1.8, "volume_Å³": 16.0, "moment_μB": 0.0}, "moving_most_across_the_top": "the guest", "at_the_end": {"neighbours": {"N": {"count": 3, "shortest_Å": 2.08, "mean_Å": 2.34}, "O": {"count": 2, "shortest_Å": 2.21, "mean_Å": 2.21}, "Ta": {"count": 9, "shortest_Å": 2.61, "mean_Å": 3.1}}, "charge_e": 1.32, "volume_Å³": 14.1, "moment_μB": 0.0}, "jump_Å": 2.33, "neighbours_left_behind": 7, "other_atoms_that_moved_over_1_Å": [], "band": [[0.0, 0.0], [0.1, 0.09], [0.5, 0.38], [1.0, 0.64], [1.4, 0.53], [1.7, 0.58], [2.1, 0.34], [2.2, 0.31], [2.3, 0.29]], "band's_warnings": ["neb_end_point"], "other_bands'_tops_eV": ["0.65", "1.91 (unfinished)", "2.53 (unfinished)"], "moved_with_spin": false, "rise_in_the_cell's_pressure_from_start_to_top_GPa": 0.34}}], "run_times": ["a search for paths on the learned potential PET-MAD-S 1.6 (113 atoms): 7,644 s on 16 vCPUs (AMD EPYC).", "r²SCAN relaxations and elastic bands in our DFT code, for a guest in a void, 14 runs (113 atoms): 543 to 6,969 s each on 16 vCPUs (AMD EPYC, AMD EPYC 9755, AMD EPYC 9R45, Intel Xeon, Intel Xeon 6975P-C, Intel Xeon Platinum 8259CL).", "searches for saddles and their ends with a learned potential, and not DFT, 8 runs (113 atoms): 63 to 192 s each on one shared H100.", "a search for paths on the learned potential PET-MAD-S 1.6, 4 runs (113 atoms): 2,391 to 3,085 s each on 4 vCPUs (AMD EPYC).", "searches for lower electronic states, and single points in r²SCAN, PBEsol and RPBE, in our DFT code, 8 runs (112 to 113 atoms): 52 to 184 s each on one H100.", "r²SCAN relaxations and elastic bands in our DFT code, for a guest in a void, 4 runs (113 atoms): 70 to 101 s each on one H100.", "r²SCAN relaxation of an element's crystal in our DFT code (1 atoms): 19 s on 8 vCPUs (AMD EPYC).", "PBEsol relaxation of an element's crystal in our DFT code (1 atoms): 14 s on 8 vCPUs (AMD EPYC).", "RPBE relaxation of an element's crystal in our DFT code (1 atoms): 14 s on 8 vCPUs (AMD EPYC).", "searches for lower electronic states, and single points in r²SCAN, PBEsol and RPBE, in our DFT code, 2 runs (112 atoms): 53 to 59 s each on one H200."]}